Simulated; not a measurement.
{"material": "ZnO, as a (0001) film at +3% biaxial strain", "series": ["Wurtzites, in a cell of 48 formula units, as a film at +3% strain: the host changes", "ZnO, in a cell of 48 formula units, as a film: the strain changes"], "method": "Plane-wave PAW DFT in our DFT code, with static nuclei, in a neutral periodic cell of 48 formula units, Zn48O48. Structures were searched with the learned potential PET-MAD, which also proposed the steps, and relaxed on r²SCAN+rVV10's forces at the k-point (¼, ¼, ¼). Values in r²SCAN, PBEsol and LDA are each relaxed again in that functional, on its own lattice, and HSE06's are single points on the r²SCAN+rVV10 structures. Energies, gaps and charges are taken on four k-points that include Γ, after a search for lower electronic states, which also tries spin in the main method, and in the others if the gap is narrow. A gap is between the last filled and the first empty level there, a defect's included. The smooth cutoff is centred at 570 eV, or 510 eV in HSE06. The film is a bulk cell with no surfaces, whose plane is held at this strain from the same composition's stress-free wurtzite phase (positive is tensile). Its height is free. The RPA (with screening to 400 eV) is a single point on r²SCAN's orbitals, with the r²SCAN+rVV10 structures folded back to their small cells (8×8×5 k-points for 4 atoms). Coordinations are Hoppe's effective ones, with their weighted bond lengths. Uniform reversal is a climbing elastic band on which the columns of atoms along c are held in step. The atoms are otherwise free. A barrier is its top over the starting state. That top wasn't tested for a second unstable direction, so a lower way may lie beside it. The polarisation is half the charge that a reversal moves along c, by Berry phases. Those phases, and the images' and the reversed state's energies, are at (¼, ¼, ¼). The steepest slope is the field along c at which the band's own path would run downhill throughout. Nothing is relaxed in a field, so it only estimates the intrinsic coercive field. Real films switch by nuclei and moving walls, at lower fields. The free path holds no atoms, and its barrier depends on the cell's size. It was searched with PET-MAD, on which its way between the saddles rests. The other methods have only the saddle that is highest in the main one.", "known_errors": ["The checks against measurements give mean differences, for r²SCAN+rVV10 unless another method is named. Our marks were set beforehand. A value's is in brackets, and changes between compositions or stresses have to be within 50% of their size, with 80% going the right way.", "The polarisation, against the remanent one of AlScN, AlBN, AlYN, AlGdN, GaScN and ZnMgO films: 7% off on 15 values (mark 10%); the changes are 37% off; 6 of 6 go the right way. This met our marks.", "The steepest slope of a uniform reversal's energy against its polarisation, in stress-free cells, against alloy films' coercive fields: 4.0 times as large on 9 values (mark 50%). This missed our marks. In clamped AlScN it's 6 times. Films switch by nuclei and moving walls.", "That slope's relative changes, against those of coercive fields: the changes are 39% off; 12 of 14 go the right way. This met our marks.", "Barriers have no measured values. Other dopants weren't checked, nor the effects of vacancies.", "VASP's r²SCAN+rVV10 differs by 1% on 6 barriers (of 228 meV per formula unit on average).", "In undoped crystals, on 24 barriers (of 409 meV per formula unit on average), the differences from the RPA are 3% for r²SCAN+rVV10, 4% for r²SCAN, 8% for PBEsol, 4% for LDA and 2% for HSE06.", "The free path is searched twice, the second time harder, and the lower sound one is kept. ", "Our DFT code warns that the Berry phases' mesh is coarse, but 2×2×4 k-points changed 7 polarisations by 0.2% at most.", "Another quasi-random arrangement of the dopants changed 12 uniform barriers by 4% on average, and 19 meV per formula unit at most."], "starting_state": {"r²SCAN+rVV10": {"a_A": 3.322, "c_A": 5.02, "c_over_a": 1.511, "mean_u": 0.397, "least_and_most_buckling_of_a_column_A": [0.52, 0.52], "volume_per_cation_site_A3": 23.99, "by_element": {"Zn": {"coordination": 4.0, "bond_A": 1.988, "bader_charge_e": 1.29}, "O": {"coordination": 4.0, "bond_A": 1.988, "bader_charge_e": -1.29}}, "mean_stress_in_the_plane_GPa": 6.1}, "gap_eV": {"r²SCAN+rVV10": 1.23, "HSE06": 2.57}}, "uniform_reversal": {"by the layered hexagonal structure": {"motion": "Each buckled layer flattens, and buckles the other way.", "barrier_meV_per_formula_unit": {"r²SCAN+rVV10": 108.8, "r²SCAN": 114.9, "PBEsol": 117.4, "LDA": 123.9, "HSE06": 149.5, "RPA@r²SCAN": 128.4}, "polarisation_uC_per_cm2": {"r²SCAN+rVV10": 72.1, "r²SCAN": 71.7, "PBEsol": 73.2, "LDA": 75.0}, "steepest_slope_as_a_field_there_and_back_MV_per_cm": {"r²SCAN+rVV10": [15.0, 14.9], "r²SCAN": [15.6, 15.6], "PBEsol": [15.5, 15.5], "LDA": [16.8, 16.8]}, "reversed_state's_energy_meV_per_formula_unit": {"r²SCAN+rVV10": 0.0, "r²SCAN": 0.0, "PBEsol": 0.0, "LDA": 0.0}, "r²SCAN+rVV10": {"anions'_mean_travel_against_the_cations_A": 1.034, "effective_charge_of_an_anion_over_that_travel_e": -2.09, "images": {"charge_switched_uC_per_cm2": [0.0, 6.2, 14.3, 25.3, 39.3, 55.3, 72.1, 89.0, 105.1, 119.0, 130.0, 138.0, 144.3], "energy_meV_per_formula_unit": [0.0, 5.9, 22.3, 47.0, 75.6, 99.8, 109.1, 99.7, 75.6, 47.0, 22.4, 6.0, 0.0], "largest_force_left_eV_per_A": 0.03}}, "top": {"r²SCAN+rVV10": {"a_A": 3.322, "c_A": 4.614, "c_over_a": 1.389, "mean_u": 0.5, "least_and_most_buckling_of_a_column_A": [0.0, 0.0], "volume_per_cation_site_A3": 22.05, "by_element": {"Zn": {"coordination": 3.7, "bond_A": 1.957, "bader_charge_e": 1.31}, "O": {"coordination": 3.7, "bond_A": 1.957, "bader_charge_e": -1.31}}, "mean_stress_in_the_plane_GPa": -8.1}, "gap_eV": {"r²SCAN+rVV10": 1.47, "HSE06": 2.86}}}}, "lowest_free_path_found": {"search": "PET-MAD relaxed 10 paths, towards 1 reversed state. The one that was kept, by its r²SCAN+rVV10 top, began as the route by the layered hexagonal structure, taken by single columns. It has 16 high summits in PET-MAD, of which r²SCAN+rVV10 refined 4.", "barrier_meV_per_formula_unit": {"r²SCAN+rVV10": 51.7, "r²SCAN": 48.4, "PBEsol": 47.1, "LDA": 52.6, "HSE06": 49.0}, "r²SCAN+rVV10": {"barrier_eV_per_cell": 2.48, "barrier_over_the_lowest_uniform_one": 0.48, "columns_at_the_top": {"under a fifth of the way": 15, "on their way": 1, "over four fifths of the way": 8}}, "top": {"r²SCAN+rVV10": {"a_A": 3.322, "c_A": 5.038, "c_over_a": 1.516, "mean_u": 0.4669, "least_and_most_buckling_of_a_column_A": [-0.52, 0.53], "volume_per_cation_site_A3": 24.08, "by_element": {"Zn": {"coordination": 3.9, "bond_A": 1.98, "bader_charge_e": 1.29}, "O": {"coordination": 3.9, "bond_A": 1.98, "bader_charge_e": -1.29}}, "mean_stress_in_the_plane_GPa": 4.1}, "gap_eV": {"r²SCAN+rVV10": 1.25, "HSE06": 2.6}}}, "changes": {"from": "ZnO, as a (0001) film at 0% biaxial strain", "the barrier to uniform reversal by the layered hexagonal structure, in meV per formula unit": {"r²SCAN+rVV10": -142.7, "r²SCAN": -134.2, "PBEsol": -129.6, "LDA": -144.9, "HSE06": -136.8, "RPA@r²SCAN": -149.7, "methods_agree_on_the_sign": "yes"}, "the barrier on the lowest free path found, in meV per formula unit": {"r²SCAN+rVV10": -17.8, "r²SCAN": -15.3, "PBEsol": -14.3, "LDA": -16.8, "HSE06": -11.4, "methods_agree_on_the_sign": "yes"}, "the polarisation that reverses by the layered hexagonal structure, in μC/cm²": {"r²SCAN+rVV10": -13.4, "r²SCAN": -13.2, "PBEsol": -12.4, "LDA": -13.1, "methods_agree_on_the_sign": "yes"}}, "r²SCAN+rVV10_structure_at_the_top_by_the_layered_hexagonal_structure": {"cell_A": [[9.967, 0.0, 0.0], [0.0, 11.509, 0.0], [0.0, 0.0, 9.227]], "fractional_positions": {"Zn": "0.0000 0.0000 0.9743; 0.1667 0.2500 0.9743; 0.0000 0.1667 0.2243; 0.1667 0.4167 0.2243; 0.0000 0.0000 0.4743; 0.1667 0.2500 0.4743; 0.0000 0.1667 0.7243; 0.1667 0.4167 0.7243; 0.0000 0.5000 0.9743; 0.1667 0.7500 0.9743; 0.0000 0.6667 0.2243; 0.1667 0.9167 0.2243; 0.0000 0.5000 0.4743; 0.1667 0.7500 0.4743; 0.0000 0.6667 0.7243; 0.1667 0.9167 0.7243; 0.3333 0.0000 0.9743; 0.5000 0.2500 0.9743; 0.3333 0.1667 0.2243; 0.5000 0.4167 0.2243; 0.3333 0.0000 0.4743; 0.5000 0.2500 0.4743; 0.3333 0.1667 0.7243; 0.5000 0.4167 0.7243; 0.3333 0.5000 0.9743; 0.5000 0.7500 0.9743; 0.3333 0.6667 0.2243; 0.5000 0.9167 0.2243; 0.3333 0.5000 0.4743; 0.5000 0.7500 0.4743; 0.3333 0.6667 0.7243; 0.5000 0.9167 0.7243; 0.6667 0.0000 0.9743; 0.8333 0.2500 0.9743; 0.6667 0.1667 0.2243; 0.8333 0.4167 0.2243; 0.6667 0.0000 0.4743; 0.8333 0.2500 0.4743; 0.6667 0.1667 0.7243; 0.8333 0.4167 0.7243; 0.6667 0.5000 0.9743; 0.8333 0.7500 0.9743; 0.6667 0.6667 0.2243; 0.8333 0.9167 0.2243; 0.6667 0.5000 0.4743; 0.8333 0.7500 0.4743; 0.6667 0.6667 0.7243; 0.8333 0.9167 0.7243", "O": "0.0000 0.0000 0.2243; 0.1667 0.2500 0.2243; 0.0000 0.1667 0.4742; 0.1667 0.4167 0.4742; 0.0000 0.0000 0.7243; 0.1667 0.2500 0.7243; 0.0000 0.1667 0.9742; 0.1667 0.4167 0.9742; 0.0000 0.5000 0.2243; 0.1667 0.7500 0.2243; 0.0000 0.6667 0.4742; 0.1667 0.9167 0.4742; 0.0000 0.5000 0.7243; 0.1667 0.7500 0.7243; 0.0000 0.6667 0.9742; 0.1667 0.9167 0.9742; 0.3333 0.0000 0.2243; 0.5000 0.2500 0.2243; 0.3333 0.1667 0.4742; 0.5000 0.4167 0.4742; 0.3333 0.0000 0.7243; 0.5000 0.2500 0.7243; 0.3333 0.1667 0.9742; 0.5000 0.4167 0.9742; 0.3334 0.5000 0.2243; 0.5000 0.7500 0.2243; 0.3333 0.6667 0.4742; 0.5000 0.9167 0.4742; 0.3333 0.5000 0.7243; 0.5000 0.7500 0.7243; 0.3333 0.6667 0.9742; 0.5000 0.9167 0.9742; 0.6667 0.0000 0.2243; 0.8334 0.2500 0.2243; 0.6667 0.1667 0.4742; 0.8333 0.4167 0.4742; 0.6667 0.0000 0.7243; 0.8333 0.2500 0.7243; 0.6667 0.1667 0.9742; 0.8333 0.4167 0.9742; 0.6667 0.5000 0.2243; 0.8334 0.7500 0.2243; 0.6667 0.6667 0.4742; 0.8333 0.9167 0.4742; 0.6667 0.5000 0.7243; 0.8334 0.7500 0.7243; 0.6667 0.6667 0.9742; 0.8333 0.9167 0.9742"}}, "run_times": ["one route's r²SCAN+rVV10 relaxations and elastic bands in our DFT code, with starts and steps from PET-MAD (96 atoms): 551 s on 4 vCPUs (AMD EPYC).", "a search for paths with PET-MAD, and its r²SCAN+rVV10 saddles in our DFT code (96 atoms): 1,517 s on 8 vCPUs (AMD EPYC).", "a search for paths with PET-MAD, and its r²SCAN+rVV10 saddles in our DFT code (96 atoms): 2,117 s on 16 vCPUs (AMD EPYC).", "r²SCAN+rVV10 single points in our DFT code, with a search for lower electronic states and Bader charges (96 atoms): 301 s on 8 vCPUs (AMD EPYC).", "the phases, bands and saddle relaxed again in r²SCAN, in our DFT code, with steps from PET-MAD (96 atoms): 520 s on 4 vCPUs (AMD EPYC).", "r²SCAN single points in our DFT code, with a search for lower electronic states (96 atoms): 60 s on 8 vCPUs (AMD EPYC).", "the phases, bands and saddle relaxed again in PBEsol, in our DFT code, with steps from PET-MAD (96 atoms): 453 s on 4 vCPUs (AMD EPYC).", "PBEsol single points in our DFT code, with a search for lower electronic states (96 atoms): 52 s on 8 vCPUs (AMD EPYC).", "the phases, bands and saddle relaxed again in LDA, in our DFT code, with steps from PET-MAD (96 atoms): 360 s on 4 vCPUs (AMD EPYC).", "LDA single points in our DFT code, with a search for lower electronic states (96 atoms): 66 s on 8 vCPUs (AMD EPYC).", "HSE06 single points in our DFT code, with a search for lower electronic states (96 atoms): 29 s on one H200.", "single point with r²SCAN, then the RPA, in our DFT code, 2 runs (4 atoms): 13 to 15 s each on one H200.", "single point with r²SCAN, then the RPA, in our DFT code (4 atoms): 11 s on one H100.", "r²SCAN+rVV10 single points in our DFT code, with a search for lower electronic states and Berry phases (96 atoms): 130 s on 8 vCPUs (AMD EPYC).", "r²SCAN single points in our DFT code, with a search for lower electronic states and Berry phases (96 atoms): 124 s on 8 vCPUs (AMD EPYC).", "PBEsol single points in our DFT code, with a search for lower electronic states and Berry phases (96 atoms): 91 s on 8 vCPUs (AMD EPYC).", "LDA single points in our DFT code, with a search for lower electronic states and Berry phases (96 atoms): 90 s on 8 vCPUs (AMD EPYC)."]}